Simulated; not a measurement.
{"material": "amorphous SiO₂/largely crystalline HfO₂ with an oxide layer of 75% Nb and 25% Lu", "family": "dipole layers between amorphous silica and largely crystalline hafnia", "design": {"dopant": "Lu", "codopant": "Nb", "share": 75}, "added_cations_1e14_per_cm2": {"Lu": 1.81, "Nb": 5.44}, "method": "Learned potentials made this structure. NEP89 quenched the two films, and PET-MAD relaxed them, and then, with every mass set to 25 u, melted the middle of the stack at 5000 K, held it at 3200 K for 4.5 ps, cooled it to 1400 K in 9 ps and then to 100 K, and relaxed it. r²SCAN at 500 eV (PAW, Γ point, dipole correction) then relaxed it for up to 12 steps, towards 0.12 eV/Å. Atoms tagged 0 stayed where the potentials put them, and those tagged 2 moved as one body. The undoped stacks' and crystalline oxides' values were calculated beforehand in the DFT code, with the same PAW files. A threshold shift is the vacuum step of a blank, which is the same stack with a layer of HfO₂, less this stack's.", "check_against_measurements": "This method missed its check: for six elements, differences between mean shifts were 0.32 V off, where 0.25 was allowed and predicting no change gives 0.44. That supports a large change's direction, and not its size. The other quantities are unchecked. No measured shift was compared for Lu. No measured shift was compared for Nb.", "limits": "There is no silicon channel, gate metal or fixed charge, and the layer was put at the interface by hand. The potentials have no explicit long-range electrostatics. PET-MAD's energies favour large dipoles more than r²SCAN's do, so it probably exaggerates differences between layers. The slab's free faces can set its gap. The melt's height is fixed by an assumed volume for each oxide, which the added thickness mostly repeats.", "note": "This is one small glass. Its step scatters from glass to glass by 0.6 to 1.2 V, depending on the layer, so only the mean of many is a prediction. A state's shares are as the DFT code divides it among the atoms, and another division would give other shares.", "zero_of_the_shifts": "The blank only adds HfO₂ to HfO₂, which should shift nothing, yet its vacuum step lies 0.26 ± 0.05 V from that of the stack with no layer, for an unknown cause. So the zero of these shifts is unsure by about that much, and those from the blank were mostly more negative than the measured ones. This layer's mean shift is negative from the blank and positive from the stack with no layer, so the calculation doesn't show which way it moves a threshold.", "threshold_shift_of_all_cells_V": {"mean": -0.07, "standard_error": 0.066, "cells": 128, "mean_from_the_stack_with_no_layer": 0.194}, "r2SCAN": {"vacuum_step_hafnia_less_silica_eV": -1.021, "slab_gap_eV": 3.019, "highest_filled_state_shares": {"O": 0.94, "Si": 0.0, "Hf": 0.05, "Nb": 0.0, "Lu": 0.0}, "lowest_empty_state_shares": {"O": 0.34, "Si": 0.0, "Hf": 0.08, "Nb": 0.58, "Lu": 0.0}, "threshold_shift_V": -0.538, "largest_force_left_eV_per_angstrom": 0.118, "dopants": {"Lu": {"effective_coordination_number": 4.75, "oxygen_bond_angstrom": 2.177, "share_of_its_oxygens_on_Si": 0.33, "share_of_its_oxygens_on_Hf": 0.33}, "Nb": {"effective_coordination_number": 4.48, "oxygen_bond_angstrom": 1.901, "share_of_its_oxygens_on_Si": 0.2, "share_of_its_oxygens_on_Hf": 0.64}}, "Si_O_Si_bridges": 43, "oxygens_on_one_Si": 10, "O_O_bonds": 0}, "structure_from_the_learned_potentials": {"cell_angstrom": [10.5, 10.5, 30.0], "elements": "O O Si O O O O Si Si O O Si O O O Si O O Si Si Si O O Si O O O Si O O Si Si O O O O O Si Si O O O Si Si O O Si O O Si O O O O O O O O O Si O Si Si O O O O Si Si O O Si O Hf O Hf O Hf Hf O O Hf Hf O O O O Hf O O O O O O O Hf O Hf O Hf O Hf O O Hf O O Hf O O O Hf O Hf O O O O O Hf O O O Hf O O O O Hf Hf O Hf Hf Hf O O O Hf O O O O O Hf O O O O Nb Lu O O O Nb Lu O O O O Nb O Nb O Nb O O Nb O O O", "tags": "01110100010100111001001000001100110001001010111011101010000110101111011111221112112122221122211211111212211122222222111112111212122112122221122211111111111111111111111111", "positions_angstrom": [[2.293, 9.936, 7.354], [7.681, 0.585, 10.285], [3.641, 6.53, 11.326], [6.784, 8.09, 14.892], [10.026, 10.475, 7.559], [8.678, 7.972, 12.794], [7.614, 9.796, 6.25], [3.198, 8.731, 6.759], [0.568, 2.601, 8.827], [3.179, 4.976, 11.173], [9.346, 1.275, 5.462], [3.713, 1.24, 11.184], [1.461, 1.271, 8.834], [9.196, 4.045, 5.593], [6.452, 3.875, 13.313], [6.33, 6.084, 9.949], [3.775, 7.061, 12.86], [6.15, 9.936, 8.406], [1.002, 10.329, 8.253], [7.374, 4.077, 11.996], [3.392, 6.002, 7.635], [3.493, 7.612, 7.912], [6.359, 6.758, 12.751], [0.441, 7.893, 5.959], [5.853, 1.203, 6.444], [0.282, 7.858, 7.6], [1.754, 5.787, 7.702], [6.083, 5.442, 6.901], [8.068, 7.225, 18.787], [4.906, 0.319, 10.544], [0.398, 6.431, 8.411], [9.341, 2.633, 6.382], [4.955, 6.769, 10.456], [3.612, 2.571, 10.27], [2.081, 8.043, 5.687], [0.166, 2.857, 7.285], [4.703, 9.292, 6.277], [3.044, 4.017, 9.864], [6.062, 10.117, 6.789], [10.09, 9.16, 5.378], [5.346, 1.929, 15.036], [6.029, 2.026, 8.905], [3.581, 9.538, 15.512], [9.2, 10.286, 6.154], [0.787, 9.557, 9.651], [1.469, 3.787, 9.476], [0.847, 10.238, 11.132], [9.614, 5.577, 7.815], [10.045, 0.671, 11.496], [5.182, 0.897, 13.723], [9.687, 2.412, 9.646], [6.267, 6.156, 8.344], [2.457, 7.431, 10.733], [4.55, 5.86, 6.434], [2.277, 0.479, 11.368], [10.116, 6.56, 5.447], [7.469, 5.895, 6.128], [5.995, 3.833, 6.905], [8.076, 2.392, 7.362], [6.201, 0.562, 9.587], [5.533, 0.098, 18.734], [9.087, 5.544, 6.238], [8.878, 1.588, 10.778], [3.85, 4.76, 8.605], [0.673, 8.851, 11.962], [7.242, 0.214, 16.122], [7.557, 7.018, 10.489], [0.938, 7.374, 11.281], [6.465, 2.39, 7.387], [6.531, 4.604, 10.662], [0.184, 6.704, 9.986], [7.852, 6.812, 12.077], [6.562, 4.528, 20.971], [9.873, 8.447, 19.088], [4.657, 0.486, 22.613], [8.149, 1.747, 24.192], [10.003, 9.106, 14.592], [9.679, 3.284, 19.318], [4.863, 6.579, 17.34], [6.395, 2.898, 24.621], [2.767, 1.476, 19.747], [6.44, 8.596, 19.334], [9.895, 4.333, 23.089], [9.924, 7.009, 20.578], [4.656, 5.735, 22.607], [9.902, 0.457, 24.566], [1.145, 0.491, 22.608], [4.651, 6.995, 24.189], [9.932, 9.695, 20.937], [4.218, 1.653, 12.666], [9.904, 8.148, 24.619], [8.152, 8.463, 22.806], [4.654, 8.462, 22.8], [2.597, 7.113, 20.537], [5.999, 2.816, 17.33], [4.65, 1.748, 24.192], [4.39, 9.978, 14.143], [4.322, 6.182, 20.564], [4.581, 7.624, 19.021], [8.335, 0.543, 20.537], [6.4, 10.001, 20.97], [1.146, 1.748, 24.19], [4.925, 5.535, 14.936], [1.146, 3.215, 22.799], [1.148, 6.998, 24.186], [2.9, 4.663, 20.952], [6.613, 0.445, 13.191], [6.196, 3.864, 15.278], [6.405, 0.457, 24.563], [4.649, 3.209, 22.797], [2.898, 5.706, 24.551], [9.902, 9.585, 23.092], [8.145, 5.741, 22.608], [2.897, 4.328, 23.086], [8.146, 3.214, 22.801], [1.14, 5.738, 22.606], [8.115, 4.587, 18.933], [9.427, 8.53, 17.034], [8.192, 9.745, 19.064], [7.855, 7.275, 16.615], [6.402, 7.12, 20.744], [2.899, 8.145, 24.617], [2.022, 9.66, 15.553], [4.418, 0.618, 20.447], [10.158, 1.688, 20.42], [6.4, 5.706, 24.565], [9.836, 4.492, 20.97], [6.399, 8.147, 24.622], [1.17, 5.797, 20.439], [6.404, 9.581, 23.094], [8.157, 0.49, 22.61], [1.279, 0.362, 20.356], [8.13, 5.973, 20.496], [6.398, 4.332, 23.091], [9.888, 2.136, 17.564], [9.896, 2.899, 24.619], [2.899, 0.456, 24.559], [8.15, 6.995, 24.193], [2.898, 2.897, 24.617], [0.788, 6.988, 18.362], [0.708, 9.961, 18.616], [1.151, 8.465, 22.795], [9.895, 5.707, 24.561], [2.902, 9.581, 23.092], [8.113, 3.486, 15.466], [5.058, 5.098, 18.867], [1.08, 6.839, 15.519], [0.601, 6.488, 12.605], [10.306, 7.316, 14.185], [0.247, 10.151, 16.406], [6.603, 5.617, 16.678], [8.43, 5.302, 12.296], [4.172, 0.088, 16.596], [9.791, 2.832, 15.869], [7.95, 9.699, 14.121], [5.261, 2.436, 20.188], [8.203, 2.71, 11.73], [6.221, 8.2, 17.324], [10.145, 1.285, 14.996], [5.17, 7.161, 14.143], [0.747, 4.5, 18.698], [1.267, 5.692, 17.071], [7.795, 2.191, 19.515], [5.82, 0.894, 16.989], [3.059, 5.618, 17.136], [0.572, 4.203, 15.934], [6.3, 3.607, 19.291], [2.941, 9.805, 21.009], [4.092, 7.965, 15.717], [8.987, 6.416, 15.093]]}, "structure_after_r2SCAN": {"cell_angstrom": [10.5, 10.5, 30.0], "elements": "O O Si O O O O Si Si O O Si O O O Si O O Si Si Si O O Si O O O Si O O Si Si O O O O O Si Si O O O Si Si O O Si O O Si O O O O O O O O O Si O Si Si O O O O Si Si O O Si O Hf O Hf O Hf Hf O O Hf Hf O O O O Hf O O O O O O O Hf O Hf O Hf O Hf O O Hf O O Hf O O O Hf O Hf O O O O O Hf O O O Hf O O O O Hf Hf O Hf Hf Hf O O O Hf O O O O O Hf O O O O Nb Lu O O O Nb Lu O O O O Nb O Nb O Nb O O Nb O O O", "tags": "01110100010100111001001000001100110001001010111011101010000110101111011111221112112122221122211211111212211122222222111112111212122112122221122211111111111111111111111111", "positions_angstrom": [[2.293, 9.936, 7.354], [7.715, 0.547, 10.238], [3.739, 6.48, 11.363], [6.991, 7.884, 14.907], [10.026, 10.475, 7.559], [8.862, 7.835, 12.765], [7.614, 9.796, 6.25], [3.198, 8.731, 6.759], [0.568, 2.601, 8.827], [3.227, 4.946, 11.181], [9.346, 1.275, 5.462], [3.768, 1.215, 11.221], [1.461, 1.271, 8.834], [9.196, 4.045, 5.593], [6.613, 3.805, 13.329], [6.413, 6.036, 9.95], [3.933, 6.942, 12.908], [6.15, 9.936, 8.406], [1.002, 10.329, 8.253], [7.48, 4.006, 11.977], [3.392, 6.002, 7.635], [3.493, 7.612, 7.912], [6.53, 6.612, 12.74], [0.441, 7.893, 5.959], [5.853, 1.203, 6.444], [0.282, 7.858, 7.6], [1.754, 5.787, 7.702], [6.083, 5.442, 6.901], [8.322, 6.994, 18.818], [4.938, 0.299, 10.541], [0.398, 6.431, 8.411], [9.341, 2.633, 6.382], [5.05, 6.713, 10.487], [3.637, 2.556, 10.322], [2.081, 8.043, 5.687], [0.166, 2.857, 7.285], [4.703, 9.292, 6.277], [3.065, 3.995, 9.875], [6.062, 10.117, 6.789], [10.09, 9.16, 5.378], [5.552, 1.75, 15.05], [6.029, 2.026, 8.905], [3.787, 9.356, 15.53], [9.2, 10.286, 6.154], [0.842, 9.535, 9.642], [1.491, 3.768, 9.481], [0.912, 10.2, 11.128], [9.614, 5.577, 7.815], [10.083, 0.601, 11.471], [5.331, 0.753, 13.721], [9.697, 2.386, 9.644], [6.267, 6.156, 8.344], [2.574, 7.411, 10.77], [4.55, 5.86, 6.434], [2.323, 0.466, 11.391], [10.116, 6.56, 5.447], [7.469, 5.895, 6.128], [5.995, 3.833, 6.905], [8.076, 2.392, 7.362], [6.22, 0.557, 9.581], [5.783, -0.133, 18.74], [9.087, 5.544, 6.238], [8.917, 1.519, 10.761], [3.85, 4.76, 8.605], [0.778, 8.813, 11.956], [7.45, 0.004, 16.104], [7.666, 6.95, 10.463], [1.047, 7.336, 11.289], [6.465, 2.39, 7.387], [6.624, 4.542, 10.645], [0.268, 6.69, 9.996], [8.009, 6.704, 12.04], [6.804, 4.297, 21.001], [10.125, 8.218, 19.118], [4.921, 0.243, 22.647], [8.413, 1.505, 24.226], [10.147, 8.946, 14.631], [9.931, 3.058, 19.344], [5.116, 6.373, 17.369], [6.659, 2.656, 24.655], [3.024, 1.236, 19.767], [6.702, 8.368, 19.367], [10.16, 4.09, 23.124], [10.191, 6.761, 20.594], [4.921, 5.492, 22.642], [10.166, 0.214, 24.6], [1.41, 0.248, 22.643], [4.915, 6.752, 24.223], [10.194, 9.448, 20.967], [4.335, 1.544, 12.707], [10.169, 7.905, 24.653], [8.417, 8.221, 22.84], [4.918, 8.219, 22.835], [2.868, 6.863, 20.553], [6.239, 2.595, 17.366], [4.914, 1.505, 24.226], [4.55, 9.836, 14.15], [4.603, 5.934, 20.599], [4.853, 7.395, 19.063], [8.604, 0.308, 20.571], [6.66, 9.771, 20.994], [1.411, 1.505, 24.225], [5.135, 5.365, 14.971], [1.41, 2.972, 22.834], [1.413, 6.756, 24.22], [3.171, 4.419, 20.978], [6.748, 0.284, 13.158], [6.427, 3.676, 15.295], [6.67, 0.214, 24.598], [4.913, 2.966, 22.831], [3.163, 5.463, 24.585], [10.166, 9.342, 23.127], [8.409, 5.498, 22.643], [3.162, 4.086, 23.121], [8.411, 2.971, 22.836], [1.405, 5.496, 22.64], [8.366, 4.358, 18.966], [9.666, 8.302, 17.065], [8.451, 9.529, 19.09], [8.089, 7.073, 16.633], [6.674, 6.896, 20.791], [3.164, 7.903, 24.651], [2.221, 9.44, 15.564], [4.68, 0.385, 20.47], [10.426, 1.444, 20.417], [6.664, 5.463, 24.599], [10.095, 4.239, 21.005], [6.664, 7.904, 24.657], [1.447, 5.547, 20.484], [6.669, 9.338, 23.129], [8.421, 0.247, 22.645], [1.546, 0.119, 20.381], [8.391, 5.744, 20.53], [6.662, 4.09, 23.126], [10.086, 1.941, 17.566], [10.161, 2.656, 24.653], [3.164, 0.213, 24.594], [8.415, 6.752, 24.227], [3.162, 2.654, 24.651], [1.041, 6.798, 18.359], [0.962, 9.729, 18.641], [1.416, 8.222, 22.829], [10.16, 5.464, 24.595], [3.167, 9.338, 23.126], [8.328, 3.221, 15.448], [5.326, 4.874, 18.888], [1.28, 6.643, 15.533], [0.771, 6.415, 12.602], [10.503, 7.161, 14.229], [0.455, 9.957, 16.444], [6.854, 5.409, 16.691], [8.594, 5.19, 12.21], [4.381, -0.1, 16.618], [10.04, 2.633, 15.863], [8.1, 9.522, 14.09], [5.494, 2.212, 20.212], [8.253, 2.609, 11.739], [6.481, 7.999, 17.352], [10.492, 1.112, 15.002], [5.364, 6.98, 14.162], [0.989, 4.297, 18.725], [1.516, 5.504, 17.097], [8.045, 1.97, 19.59], [6.045, 0.684, 17.001], [3.31, 5.424, 17.165], [0.779, 4.032, 15.987], [6.556, 3.367, 19.316], [3.208, 9.572, 21.04], [4.328, 7.802, 15.756], [9.175, 6.216, 15.058]]}, "run_times": ["melt and quench of 2 cells with the learned potential PET-MAD, 64 runs (170 atoms): 2,197 to 5,024 s each on 4 vCPUs (AMD EPYC, Intel Xeon).", "r²SCAN relaxation, 128 runs (170 atoms): 110 to 1,292 s each on 16 vCPUs (AMD EPYC, Intel Xeon).", "HSE06 single point, 4 runs (170 atoms): 473 to 808 s each on 16 vCPUs (AMD EPYC, Intel Xeon)."]}